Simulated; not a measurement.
{"formula": "YPtAu2", "space_group": "I4/mmm", "property": "plasma frequency and Fermi velocity", "method": {"name": "r²SCAN", "program": "The DFT code and BoltzTraP2 26.3.1", "known_error": "In our tests on 28 metals, its plasma frequencies missed the measured ones by 13% in the median and were mostly too high, most of all in the magnets Fe and FeSn, at 1.7 and 2.6 times the measured."}, "notes": ["BoltzTraP2 interpolated the bands from 278 irreducible k-points. The sums over the Fermi surface are at 300 K, without spin–orbit coupling. The plasma frequency is Drude's, unscreened. All electrons are taken to have one mean free path λ, which isn't calculated. Correlations that make electrons heavier are left out."], "values": {"plasma_frequency_eV": 5.06, "rms_fermi_velocity_1e5_m_per_s": 7.3, "resistivity_times_mean_free_path_1e-16_ohm_m2": 15.1, "lowest_plasma_frequency_eV": 4.89, "highest_plasma_frequency_eV": 5.14, "resistivity_times_mean_free_path_along_best_axis_1e-16_ohm_m2": 15.0, "resistivity_times_mean_free_path_along_worst_axis_1e-16_ohm_m2": 15.4}, "structure": {"cell": {"a": 4.113, "c": 8.874}, "sites": [["Y", "2a", 0, 0, 0], ["Pt", "2b", 0, 0, 0.5], ["Au", "4d", 0, 0.5, 0.25]], "relaxed_in": "r²SCAN", "starting_structure": "a calculated one from the Alexandria database"}, "ground_state": {"method": "r²SCAN", "program": "dft", "energy_above_hull_meV_per_atom": 48, "magnetic_order": "none"}, "notes_on_the_results": {"notes": ["The plasma frequency is 5.14 eV in the ab plane and 4.89 along c, with a root mean square of 5.06. On their own k-mesh, these sums have 0.34 states per eV and atom at the Fermi level.", "The resistivity times λ is 15.0 × 10⁻¹⁶ Ω m² in the ab plane and 15.4 along c, with a harmonic mean of 15.1."]}, "run_times": {"this_property": ["r²SCAN single point with band energies, 3 runs (4 atoms, 600 k-points): from 9 s (bands at 100 k-points) to 17 s (bands at 320 k-points) on 4 vCPUs (AMD EPYC), summing to 40 s.", "BoltzTraP2, band interpolation and Boltzmann transport, 2 runs (4 atoms, 3 bands): 10 s (278 irreducible k-points) and 11 s (100 irreducible k-points) on 4 vCPUs (AMD EPYC).", "Together these used 4.1 vCPU-minutes."]}}